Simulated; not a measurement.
{"material": "RhBi₂ on O-terminated diamond(001)", "family": "contacts to diamond", "design": {"semiconductor": "diamond", "face": "(001)", "contact": "RhBi2", "termination": "O"}, "name": "RhBi₂ on O-terminated diamond(001)", "semiconductor": "diamond", "semiconductor_face": "(001)", "contact": "RhBi2", "contact_structure": "relaxed from COD 1540264", "contact_space_group": "P2_1/c", "spin": "none, so any magnetic order is left out", "terminating_element": "O", "segregated_element": null, "method": "Periodic cells of alternating semiconductor and contact, each with two interfaces and its own orientation of the contact, which takes the strain. The learned potential PET-MAD chose each cell's endings and arrangement. Our DFT code then relaxed all but the semiconductor's middle in r²SCAN (PAW, 480 eV). A barrier joins r²SCAN's Fermi level to the bulk's HSE06 band edges through the electrostatic potential in that middle, with spin–orbit coupling in the valence edge. It and the interface energy are means of the cell's two interfaces. The interface energy is against the bulk semiconductor and the strained contact, whose strain energy is the learned potential's, at the chemical potentials given, which are in the middle of any range that is left free, and against the pure element for any added atoms. That with no reservoir has each cell at the potentials that favour it least, of those that the two crystals allow. A relaxation has settled once its forces are under 0.12 eV/Å and the next step promises under 0.03 eV, or once they are under 0.35 eV/Å and two steps have gained under 0.03 eV.", "check_against_measurements": {"summary": "This method failed its comparison with measurements on such contacts. Against published hole barriers of 38 contacts on bare or terminated diamond, it was 0.62 eV off (root mean square), and 0.31 eV too high on average. The difference between two contacts or terminations was 0.66 eV off, which ties with the 0.67 eV of predicting none. Compounds and interface energies are unchecked. That comparison came before terminated faces were made to keep their order, and a rerun of most of those cases was no better. The calculated gap is 5.30 eV, against a measured 5.47 (as quoted by Baumann and Nemanich, Journal of Applied Physics 83, 2072, 1998). So these values are this method's, and aren't known to be a real contact's.", "properties": {}}, "notes": ["the interface energy includes the added atoms' binding, against their own gas or crystal, so it can be negative", "every interface is clean and at 0 K; the search lets the outer 3 to 4 Å of each crystal mix, which for a reactive metal can take up most or all of the contact, as that may be only 11 Å thick", "the search is short and can miss the lowest arrangement, and the barriers have no image lowering or band bending", "the k-mesh is shifted to leave out the zone's centre, so states at a band's very edge aren't sampled; a negative barrier means that the Fermi level lies in the band, and its size is rough", "VASP supplied the band edges' small steps from the k-mesh to the true extrema, and the spin–orbit shift", "each face has one terminating atom for each of its outer atoms, and the search favoured arrangements that keep that layer on it under the contact"], "caution": "Some of these results are doubtful; see the notes after them.", "electron_barrier_eV": 2.99, "hole_barrier_eV": 2.31, "hse06_band_gap_eV": 5.3, "interface_energy_J_per_m2": -1.09, "interface_energy_with_no_reservoir_J_per_m2": -1.05, "values_are": "means over the cells", "cells_without_a_result": 0, "barrier_standard_error_eV": 0.3, "barrier_standard_error_is": "from the 0.52 eV by which such a contact's cells usually scatter", "chemical_potentials_against_the_elements_eV": {"C": 0.0, "Rh": -0.33, "Bi": -0.16}, "cells": [{"contact_face": "(10-1)", "contact_strains_percent": [3.9, -2.2], "area_angstrom2": 50.7, "formula": "C144Bi20O16Rh8", "electron_barrier_eV": 2.97, "hole_barrier_eV": 2.33, "interface_energy_J_per_m2": -1.22, "k_mesh": [4, 4, 1], "largest_force_eV_per_angstrom": 0.286, "relaxation_settled": true, "thickest_mixed_layer_angstrom": 0.0, "contact_atoms": 28, "contact_atoms_over_3.6_angstrom_from_the_semiconductors": 27, "structure_from_the_learned_potential": {"lattice_angstrom": [[5.035, 5.035, 0.0], [-5.035, 5.035, 0.0], [-0.107, 0.93, 34.488]], "species": ["Bi", "Bi", "Rh", "Rh", "Bi", "Bi", "Bi", "Bi", "O", "O", "O", "O", "O", "O", "O", "O", "C", "C", "C", "C", "C", "C", "C", "C", "C", "C", "C", "C", "C", "C", "C", "C", "C", "C", "C", "C", "C", "C", "C", "C", "C", "C", "C", "C", "C", "C", "C", "C", "C", "C", "C", "C", "C", "C", "C", "C", "C", "C", "C", "C", "C", "C", "C", "C", "C", "C", "C", "C", "C", "C", "C", "C", "C", "C", "C", "C", "C", "C", "C", "C", "C", "C", "C", "C", "C", "C", "C", "C", "C", "C", "C", "C", "C", "C", "C", "C", "C", "C", "C", "C", "C", "C", "C", "C", "C", "C", "C", "C", "C", "C", "C", "C", "C", "C", "C", "C", "C", "C", "C", "C", "C", "C", "C", "C", "C", "C", "C", "C", "C", "C", "C", "C", "C", "C", "C", "C", "C", "C", "C", "C", "C", "C", "C", "C", "C", "C", "C", "C", "C", "C", "C", "C", "C", "C", "C", "C", "C", "C", "C", "C", "O", "O", "O", "O", "O", "O", "O", "O", "Bi", "Bi", "Bi", "Bi", "Rh", "Rh", "Bi", "Bi", "Bi", "Bi", "Rh", "Rh", "Bi", "Bi", "Bi", "Bi", "Rh", "Rh", "Bi", "Bi"], "cartesian_positions_angstrom": [[3.373, 5.63, -13.268], [0.931, 7.955, -13.051], [1.322, 3.826, -12.019], [-0.9, 5.955, -12.013], [-1.242, 3.397, -11.012], [-1.253, 8.472, -10.694], [-3.377, 6.324, -10.703], [1.221, 5.745, -9.947], [-0.042, 5.017, -8.383], [2.566, 5.011, -8.369], [-5.028, 5.039, -8.295], [-2.503, 5.018, -8.292], [1.256, 2.501, -7.909], [1.261, 7.583, -7.914], [-1.258, 7.548, -7.893], [-1.262, 2.514, -7.904], [5.016, 5.039, -7.097], [2.112, 5.029, -7.108], [-2.487, 5.032, -7.091], [0.416, 5.036, -7.11], [-2.531, 7.554, -7.082], [-0.006, 2.516, -7.085], [-2.51, 2.513, -7.08], [-0.003, 7.558, -7.079], [0.044, 3.779, -6.24], [-0.01, 1.259, -6.235], [2.471, 3.773, -6.227], [0.044, 6.297, -6.237], [-2.508, 6.294, -6.239], [-0.011, 8.817, -6.237], [-2.509, 3.773, -6.235], [2.474, 6.292, -6.228], [3.759, 6.284, -5.351], [3.757, 3.787, -5.352], [-1.24, 6.281, -5.355], [-1.239, 3.791, -5.357], [-3.777, 6.288, -5.335], [-3.78, 3.784, -5.335], [1.255, 3.749, -5.306], [1.256, 6.323, -5.308], [-1.258, 2.522, -4.46], [-1.26, 7.55, -4.46], [3.772, 5.035, -4.457], [-1.254, 5.035, -4.456], [-3.776, 5.036, -4.449], [1.259, 5.036, -4.438], [1.259, 2.509, -4.435], [1.259, 7.562, -4.435], [0.0, 0.0, -3.561], [0.0, 2.518, -3.561], [-2.518, 2.518, -3.561], [-2.518, 5.036, -3.561], [2.518, 2.518, -3.561], [2.518, 5.036, -3.561], [0.0, 5.036, -3.561], [0.0, 7.553, -3.561], [0.0, 1.259, -2.67], [0.0, 3.777, -2.67], [-2.518, 3.777, -2.67], [-2.518, 6.294, -2.67], [2.518, 3.777, -2.67], [2.518, 6.294, -2.67], [0.0, 6.294, -2.67], [0.0, 8.812, -2.67], [-3.777, 3.777, -1.78], [1.259, 1.259, -1.78], [-1.259, 1.259, -1.78], [-1.259, 3.777, -1.78], [-1.259, 6.294, -1.78], [3.777, 3.777, -1.78], [1.259, 3.777, -1.78], [1.259, 6.294, -1.78], [-3.777, 5.036, -0.89], [1.259, 2.518, -0.89], [-1.259, 2.518, -0.89], [-1.259, 5.036, -0.89], [-1.259, 7.553, -0.89], [3.777, 5.036, -0.89], [1.259, 5.036, -0.89], [1.259, 7.553, -0.89], [-2.518, 2.518, 0.0], [-2.518, 5.036, 0.0], [0.0, 0.0, 0.0], [0.0, 2.518, 0.0], [0.0, 5.036, 0.0], [0.0, 7.553, 0.0], [2.518, 2.518, 0.0], [2.518, 5.036, 0.0], [-2.518, 3.777, 0.89], [-2.518, 6.294, 0.89], [0.0, 1.259, 0.89], [0.0, 3.777, 0.89], [0.0, 6.294, 0.89], [0.0, 8.812, 0.89], [2.518, 3.777, 0.89], [2.518, 6.294, 0.89], [-1.259, 1.259, 1.78], [-1.259, 3.777, 1.78], [-3.777, 3.777, 1.78], [1.259, 1.259, 1.78], [1.259, 3.777, 1.78], [1.259, 6.294, 1.78], [-1.259, 6.294, 1.78], [3.777, 3.777, 1.78], [-1.259, 2.518, 2.67], [-1.259, 5.036, 2.67], [-3.777, 5.036, 2.67], [1.259, 2.518, 2.67], [1.259, 5.036, 2.67], [1.259, 7.553, 2.67], [-1.259, 7.553, 2.67], [3.777, 5.036, 2.67], [0.0, 0.0, 3.561], [0.0, 2.518, 3.561], [-2.518, 2.518, 3.561], [-2.518, 5.036, 3.561], [2.518, 2.518, 3.561], [2.518, 5.036, 3.561], [0.0, 5.036, 3.561], [0.0, 7.553, 3.561], [-2.517, 6.293, 4.451], [-0.001, 6.295, 4.453], [2.518, 3.776, 4.448], [-0.003, 1.258, 4.447], [-0.0, 3.777, 4.45], [-2.518, 3.778, 4.449], [2.515, 6.294, 4.45], [0.0, 8.811, 4.447], [1.259, 6.294, 5.342], [1.258, 8.81, 5.335], [-1.257, 8.808, 5.336], [1.26, 3.778, 5.335], [-1.261, 6.29, 5.341], [-3.78, 6.297, 5.336], [-1.259, 3.775, 5.335], [-1.26, 1.258, 5.336], [1.258, 7.551, 6.226], [3.774, 5.037, 6.222], [1.256, 5.035, 6.225], [-3.778, 5.038, 6.221], [-1.26, 7.548, 6.227], [1.261, 2.517, 6.223], [-1.261, 5.033, 6.227], [-1.261, 2.515, 6.224], [-0.001, 5.024, 7.124], [-0.0, 7.562, 7.123], [0.002, 2.522, 7.123], [2.518, 2.524, 7.125], [-2.517, 2.518, 7.124], [0.001, 10.065, 7.123], [-2.519, 5.018, 7.126], [2.517, 5.027, 7.125], [2.503, 6.292, 7.988], [-0.018, 6.293, 7.98], [-0.012, 1.259, 7.986], [0.001, 3.774, 7.985], [-2.518, 3.766, 7.985], [-0.001, 8.813, 7.983], [2.514, 3.776, 7.987], [-2.534, 6.291, 7.979], [-3.776, 3.774, 8.802], [1.253, 3.766, 8.808], [-1.263, 3.778, 8.812], [-1.26, 8.803, 8.795], [2.47, 6.3, 9.188], [-0.065, 6.289, 9.176], [-0.055, 1.259, 9.189], [-2.578, 6.299, 9.178], [-3.504, 4.748, 11.784], [-0.287, 3.159, 11.813], [3.289, 4.453, 12.104], [1.041, 6.62, 12.348], [-0.058, 1.101, 13.49], [-2.198, 3.224, 13.665], [1.966, 2.788, 14.442], [-0.48, 5.217, 14.777], [0.658, 9.044, 15.157], [3.21, 6.363, 15.493], [-1.237, 7.365, 16.422], [1.561, 4.488, 16.574], [-2.933, 5.46, 17.474], [-0.344, 2.778, 17.764], [0.858, 6.696, 18.098], [3.488, 4.115, 18.434], [-2.501, 3.53, 19.305], [0.33, 0.714, 19.538], [-0.556, 5.199, 20.391], [1.983, 2.637, 20.705]]}, "structure_relaxed_in_r2scan": {"lattice_angstrom": [[5.035, 5.035, 0.0], [-5.035, 5.035, 0.0], [-0.127, 0.902, 34.502]], "species": ["Bi", "Bi", "Rh", "Rh", "Bi", "Bi", "Bi", "Bi", "O", "O", "O", "O", "O", "O", "O", "O", "C", "C", "C", "C", "C", "C", "C", "C", "C", "C", "C", "C", "C", "C", "C", "C", "C", "C", "C", "C", "C", "C", "C", "C", "C", "C", "C", "C", "C", "C", "C", "C", "C", "C", "C", "C", "C", "C", "C", "C", "C", "C", "C", "C", "C", "C", "C", "C", "C", "C", "C", "C", "C", "C", "C", "C", "C", "C", "C", "C", "C", "C", "C", "C", "C", "C", "C", "C", "C", "C", "C", "C", "C", "C", "C", "C", "C", "C", "C", "C", "C", "C", "C", "C", "C", "C", "C", "C", "C", "C", "C", "C", "C", "C", "C", "C", "C", "C", "C", "C", "C", "C", "C", "C", "C", "C", "C", "C", "C", "C", "C", "C", "C", "C", "C", "C", "C", "C", "C", "C", "C", "C", "C", "C", "C", "C", "C", "C", "C", "C", "C", "C", "C", "C", "C", "C", "C", "C", "C", "C", "C", "C", "C", "C", "O", "O", "O", "O", "O", "O", "O", "O", "Bi", "Bi", "Bi", "Bi", "Rh", "Rh", "Bi", "Bi", "Bi", "Bi", "Rh", "Rh", "Bi", "Bi", "Bi", "Bi", "Rh", "Rh", "Bi", "Bi"], "cartesian_positions_angstrom": [[3.387, 5.697, -13.28], [0.943, 7.967, -13.154], [1.304, 3.85, -12.088], [-0.892, 5.897, -12.058], [-1.261, 3.286, -11.077], [-1.306, 8.41, -10.709], [-3.415, 6.281, -10.846], [1.175, 5.743, -10.104], [-0.044, 5.014, -8.4], [2.536, 5.003, -8.377], [-5.069, 5.04, -8.286], [-2.452, 5.021, -8.29], [1.254, 2.483, -7.92], [1.261, 7.585, -7.91], [-1.258, 7.547, -7.89], [-1.262, 2.514, -7.904], [5.028, 5.038, -7.091], [2.121, 5.029, -7.129], [-2.496, 5.032, -7.095], [0.39, 5.037, -7.143], [-2.535, 7.55, -7.088], [-0.003, 2.517, -7.09], [-2.508, 2.516, -7.085], [0.007, 7.555, -7.082], [0.041, 3.782, -6.253], [-0.005, 1.264, -6.235], [2.473, 3.772, -6.239], [0.04, 6.292, -6.246], [-2.517, 6.295, -6.238], [-0.005, 8.81, -6.236], [-2.516, 3.772, -6.236], [2.477, 6.294, -6.24], [3.76, 6.283, -5.356], [3.76, 3.788, -5.356], [-1.244, 6.282, -5.358], [-1.242, 3.788, -5.36], [-3.779, 6.29, -5.33], [-3.779, 3.783, -5.328], [1.254, 3.749, -5.312], [1.257, 6.322, -5.313], [-1.258, 2.517, -4.463], [-1.258, 7.553, -4.462], [3.77, 5.036, -4.459], [-1.254, 5.035, -4.457], [-3.776, 5.038, -4.451], [1.26, 5.036, -4.442], [1.258, 2.51, -4.436], [1.259, 7.561, -4.438], [0.0, 0.0, -3.561], [0.0, 2.518, -3.561], [-2.518, 2.518, -3.561], [-2.518, 5.036, -3.561], [2.518, 2.518, -3.561], [2.518, 5.036, -3.561], [0.0, 5.036, -3.561], [0.0, 7.553, -3.561], [0.0, 1.259, -2.67], [0.0, 3.777, -2.67], [-2.518, 3.777, -2.67], [-2.518, 6.294, -2.67], [2.518, 3.777, -2.67], [2.518, 6.294, -2.67], [0.0, 6.294, -2.67], [0.0, 8.812, -2.67], [-3.777, 3.777, -1.78], [1.259, 1.259, -1.78], [-1.259, 1.259, -1.78], [-1.259, 3.777, -1.78], [-1.259, 6.294, -1.78], [3.777, 3.777, -1.78], [1.259, 3.777, -1.78], [1.259, 6.294, -1.78], [-3.777, 5.036, -0.89], [1.259, 2.518, -0.89], [-1.259, 2.518, -0.89], [-1.259, 5.036, -0.89], [-1.259, 7.553, -0.89], [3.777, 5.036, -0.89], [1.259, 5.036, -0.89], [1.259, 7.553, -0.89], [-2.518, 2.518, 0.0], [-2.518, 5.036, 0.0], [0.0, 0.0, 0.0], [0.0, 2.518, 0.0], [0.0, 5.036, 0.0], [0.0, 7.553, 0.0], [2.518, 2.518, 0.0], [2.518, 5.036, 0.0], [-2.518, 3.777, 0.89], [-2.518, 6.294, 0.89], [0.0, 1.259, 0.89], [0.0, 3.777, 0.89], [0.0, 6.294, 0.89], [0.0, 8.812, 0.89], [2.518, 3.777, 0.89], [2.518, 6.294, 0.89], [-1.259, 1.259, 1.78], [-1.259, 3.777, 1.78], [-3.777, 3.777, 1.78], [1.259, 1.259, 1.78], [1.259, 3.777, 1.78], [1.259, 6.294, 1.78], [-1.259, 6.294, 1.78], [3.777, 3.777, 1.78], [-1.259, 2.518, 2.67], [-1.259, 5.036, 2.67], [-3.777, 5.036, 2.67], [1.259, 2.518, 2.67], [1.259, 5.036, 2.67], [1.259, 7.553, 2.67], [-1.259, 7.553, 2.67], [3.777, 5.036, 2.67], [0.0, 0.0, 3.561], [0.0, 2.518, 3.561], [-2.518, 2.518, 3.561], [-2.518, 5.036, 3.561], [2.518, 2.518, 3.561], [2.518, 5.036, 3.561], [0.0, 5.036, 3.561], [0.0, 7.553, 3.561], [-2.518, 6.294, 4.453], [0.001, 6.294, 4.453], [2.519, 3.777, 4.45], [-0.0, 1.259, 4.454], [0.002, 3.777, 4.449], [-2.516, 3.776, 4.45], [2.519, 6.295, 4.454], [0.002, 8.812, 4.45], [1.26, 6.295, 5.346], [1.26, 8.812, 5.337], [-1.258, 8.812, 5.337], [1.26, 3.778, 5.337], [-1.259, 6.295, 5.345], [-3.777, 6.294, 5.345], [-1.256, 3.777, 5.338], [-1.258, 1.258, 5.345], [1.26, 7.556, 6.23], [3.778, 5.033, 6.23], [1.26, 5.034, 6.23], [-3.775, 5.033, 6.229], [-1.26, 7.555, 6.23], [1.26, 2.521, 6.228], [-1.259, 5.035, 6.23], [-1.256, 2.519, 6.23], [0.001, 5.03, 7.128], [-0.0, 7.559, 7.129], [0.003, 2.523, 7.132], [2.515, 2.524, 7.13], [-2.515, 2.522, 7.129], [0.001, 10.068, 7.131], [-2.518, 5.031, 7.132], [2.52, 5.031, 7.13], [2.526, 6.296, 8.002], [0.002, 6.294, 7.998], [0.007, 1.26, 8.002], [0.006, 3.777, 7.986], [-2.521, 3.775, 7.984], [-0.003, 8.813, 7.985], [2.52, 3.778, 7.987], [-2.53, 6.297, 7.999], [-3.776, 3.772, 8.799], [1.258, 3.782, 8.798], [-1.26, 3.777, 8.8], [-1.257, 8.81, 8.796], [2.546, 6.301, 9.209], [-0.005, 6.291, 9.201], [0.008, 1.251, 9.214], [-2.498, 6.308, 9.206], [-3.436, 4.807, 11.7], [-0.27, 3.053, 11.683], [3.33, 4.292, 12.013], [1.049, 6.58, 12.198], [-0.062, 1.054, 13.38], [-2.185, 3.208, 13.53], [1.973, 2.756, 14.387], [-0.461, 5.237, 14.664], [0.656, 8.977, 15.06], [3.188, 6.338, 15.358], [-1.264, 7.327, 16.366], [1.551, 4.452, 16.491], [-2.952, 5.428, 17.415], [-0.372, 2.777, 17.685], [0.862, 6.668, 17.985], [3.502, 4.136, 18.297], [-2.511, 3.506, 19.219], [0.302, 0.724, 19.462], [-0.565, 5.194, 20.336], [1.976, 2.641, 20.624]]}}, {"contact_face": "(100)", "contact_strains_percent": [3.9, 1.7], "area_angstrom2": 50.7, "formula": "C160Bi24O16Rh12", "electron_barrier_eV": 2.99, "hole_barrier_eV": 2.31, "interface_energy_J_per_m2": -1.1, "k_mesh": [4, 4, 1], "largest_force_eV_per_angstrom": 0.322, "relaxation_settled": true, "thickest_mixed_layer_angstrom": 0.0, "contact_atoms": 36, "contact_atoms_over_3.6_angstrom_from_the_semiconductors": 36, "structure_from_the_learned_potential": {"lattice_angstrom": [[5.035, 5.035, 0.0], [-5.035, 5.035, 0.0], [2.203, -2.499, 40.357]], "species": ["Bi", "Bi", "Rh", "Rh", "Bi", "Bi", "Bi", "Bi", "O", "O", "O", "O", "O", "O", "O", "O", "C", "C", "C", "C", "C", "C", "C", "C", "C", "C", "C", "C", "C", "C", "C", "C", "C", "C", "C", "C", "C", "C", "C", "C", "C", "C", "C", "C", "C", "C", "C", "C", "C", "C", "C", "C", "C", "C", "C", "C", "C", "C", "C", "C", "C", "C", "C", "C", "C", "C", "C", "C", "C", "C", "C", "C", "C", "C", "C", "C", "C", "C", "C", "C", "C", "C", "C", "C", "C", "C", "C", "C", "C", "C", "C", "C", "C", "C", "C", "C", "C", "C", "C", "C", "C", "C", "C", "C", "C", "C", "C", "C", "C", "C", "C", "C", "C", "C", "C", "C", "C", "C", "C", "C", "C", "C", "C", "C", "C", "C", "C", "C", "C", "C", "C", "C", "C", "C", "C", "C", "C", "C", "C", "C", "C", "C", "C", "C", "C", "C", "C", "C", "C", "C", "C", "C", "C", "C", "C", "C", "C", "C", "C", "C", "C", "C", "C", "C", "C", "C", "C", "C", "C", "C", "C", "C", "C", "C", "C", "C", "O", "O", "O", "O", "O", "O", "O", "O", "Bi", "Bi", "Bi", "Bi", "Rh", "Rh", "Rh", "Rh", "Bi", "Bi", "Bi", "Bi", "Bi", "Bi", "Rh", "Rh", "Bi", "Bi", "Bi", "Bi", "Rh", "Rh", "Bi", "Bi", "Bi", "Bi", "Rh", "Rh"], "cartesian_positions_angstrom": [[-2.767, 4.96, -15.551], [-1.042, 2.02, -15.215], [2.244, 6.063, -13.353], [-2.286, 6.595, -13.413], [0.281, 2.165, -12.24], [-2.851, 3.844, -12.268], [-1.606, 8.972, -11.971], [-0.021, 5.938, -11.719], [-1.249, 2.522, -9.188], [-1.28, 5.028, -9.176], [3.802, 5.052, -9.188], [-1.255, 7.527, -9.172], [-3.76, 6.289, -8.818], [1.277, 6.297, -8.808], [1.252, 8.806, -8.812], [1.248, 3.778, -8.826], [1.264, 5.032, -7.997], [-3.781, 5.031, -7.989], [1.258, 7.551, -7.984], [1.268, 2.514, -8.001], [-1.253, 2.523, -7.986], [-1.265, 5.025, -7.971], [3.784, 5.042, -7.983], [-1.251, 7.544, -7.972], [0.016, 5.033, -7.128], [0.017, 2.509, -7.13], [0.014, 7.55, -7.117], [-5.028, 5.04, -7.12], [-2.537, 5.036, -7.122], [2.514, 7.554, -7.131], [2.516, 5.041, -7.13], [2.513, 2.512, -7.128], [-2.516, 6.292, -6.231], [-0.003, 3.769, -6.225], [2.517, 6.299, -6.231], [0.003, 1.257, -6.224], [0.0, 8.811, -6.225], [2.524, 3.775, -6.23], [-2.51, 3.775, -6.223], [-0.004, 6.29, -6.223], [-1.257, 3.774, -5.334], [3.777, 6.286, -5.342], [3.78, 3.776, -5.342], [-1.265, 6.294, -5.338], [1.263, 3.773, -5.34], [1.26, 8.813, -5.337], [1.26, 6.297, -5.335], [1.264, 1.26, -5.342], [-1.257, 7.555, -4.45], [1.258, 5.034, -4.45], [3.776, 5.032, -4.451], [-1.258, 5.036, -4.449], [-1.26, 2.508, -4.454], [-3.776, 5.04, -4.453], [1.261, 7.554, -4.448], [1.257, 2.513, -4.45], [0.0, 0.0, -3.561], [0.0, 2.518, -3.561], [-2.518, 2.518, -3.561], [-2.518, 5.036, -3.561], [2.518, 2.518, -3.561], [2.518, 5.036, -3.561], [0.0, 5.036, -3.561], [0.0, 7.553, -3.561], [0.0, 1.259, -2.67], [0.0, 3.777, -2.67], [-2.518, 3.777, -2.67], [-2.518, 6.294, -2.67], [2.518, 3.777, -2.67], [2.518, 6.294, -2.67], [0.0, 6.294, -2.67], [0.0, 8.812, -2.67], [-3.777, 3.777, -1.78], [1.259, 1.259, -1.78], [-1.259, 1.259, -1.78], [-1.259, 3.777, -1.78], [-1.259, 6.294, -1.78], [3.777, 3.777, -1.78], [1.259, 3.777, -1.78], [1.259, 6.294, -1.78], [-3.777, 5.036, -0.89], [1.259, 2.518, -0.89], [-1.259, 2.518, -0.89], [-1.259, 5.036, -0.89], [-1.259, 7.553, -0.89], [3.777, 5.036, -0.89], [1.259, 5.036, -0.89], [1.259, 7.553, -0.89], [-2.518, 2.518, 0.0], [-2.518, 5.036, 0.0], [0.0, 0.0, 0.0], [0.0, 2.518, 0.0], [0.0, 5.036, 0.0], [0.0, 7.553, 0.0], [2.518, 2.518, 0.0], [2.518, 5.036, 0.0], [-2.518, 3.777, 0.89], [-2.518, 6.294, 0.89], [0.0, 1.259, 0.89], [0.0, 3.777, 0.89], [0.0, 6.294, 0.89], [0.0, 8.812, 0.89], [2.518, 3.777, 0.89], [2.518, 6.294, 0.89], [-1.259, 1.259, 1.78], [-1.259, 3.777, 1.78], [-3.777, 3.777, 1.78], [1.259, 1.259, 1.78], [1.259, 3.777, 1.78], [1.259, 6.294, 1.78], [-1.259, 6.294, 1.78], [3.777, 3.777, 1.78], [-1.259, 2.518, 2.67], [-1.259, 5.036, 2.67], [-3.777, 5.036, 2.67], [1.259, 2.518, 2.67], [1.259, 5.036, 2.67], [1.259, 7.553, 2.67], [-1.259, 7.553, 2.67], [3.777, 5.036, 2.67], [0.0, 0.0, 3.561], [0.0, 2.518, 3.561], [-2.518, 2.518, 3.561], [-2.518, 5.036, 3.561], [2.518, 2.518, 3.561], [2.518, 5.036, 3.561], [0.0, 5.036, 3.561], [0.0, 7.553, 3.561], [-2.506, 3.777, 4.448], [0.006, 8.811, 4.447], [2.525, 3.777, 4.445], [2.521, 6.292, 4.446], [0.006, 6.294, 4.447], [-2.517, 6.295, 4.449], [0.004, 3.777, 4.451], [0.007, 1.261, 4.446], [-1.254, 8.817, 5.337], [-3.77, 3.77, 5.331], [1.264, 6.287, 5.334], [1.261, 1.252, 5.338], [-1.252, 3.773, 5.342], [-1.255, 6.295, 5.335], [1.268, 3.772, 5.335], [-1.254, 1.261, 5.334], [3.778, 5.041, 6.228], [1.262, 5.03, 6.224], [1.269, 7.546, 6.22], [-3.772, 5.027, 6.22], [1.272, 2.513, 6.222], [-1.251, 7.555, 6.222], [-1.257, 5.036, 6.224], [-1.249, 2.516, 6.232], [2.531, 2.522, 7.113], [2.525, 7.546, 7.113], [0.012, 2.514, 7.11], [0.006, 7.554, 7.109], [-0.001, 5.03, 7.112], [0.004, -0.003, 7.11], [2.52, 5.03, 7.114], [-2.515, 5.039, 7.111], [0.019, 8.814, 8.012], [-2.514, 3.778, 8.007], [2.524, 6.29, 8.012], [0.013, 1.259, 8.011], [0.015, 3.773, 8.01], [-2.521, 6.299, 8.011], [2.515, 3.781, 8.016], [0.022, 6.292, 8.009], [-1.25, 8.809, 8.865], [-1.25, 3.77, 8.865], [3.786, 6.287, 8.869], [-1.25, 6.292, 8.861], [1.271, 8.811, 8.873], [1.272, 6.291, 8.873], [1.264, 1.269, 8.873], [1.264, 3.778, 8.875], [-3.751, 5.038, 9.691], [1.264, 7.551, 9.696], [1.254, 5.035, 9.702], [1.257, 2.518, 9.703], [-1.253, 3.735, 10.064], [-1.25, 8.762, 10.067], [3.791, 6.232, 10.068], [-1.245, 6.254, 10.062], [-3.48, 4.016, 12.617], [-0.427, 2.47, 12.863], [-0.504, 6.218, 13.214], [2.842, 4.361, 13.178], [2.251, 6.824, 14.345], [-3.325, 6.273, 14.228], [0.639, 4.169, 14.74], [-5.011, 3.54, 14.822], [-0.535, 1.026, 15.818], [-2.19, 4.183, 15.639], [-2.329, 8.01, 16.12], [0.625, 6.32, 16.482], [3.083, 5.237, 18.875], [1.611, 8.899, 18.737], [0.477, 1.185, 19.474], [0.633, 6.363, 19.266], [-1.975, 7.212, 19.497], [-0.427, 3.768, 19.556], [5.381, 4.862, 21.793], [1.942, 6.403, 21.716], [-0.64, 7.314, 21.836], [-0.495, 2.439, 22.006], [-1.626, 4.876, 22.381], [2.032, 3.413, 22.573], [-0.85, 6.348, 25.436], [2.342, 4.713, 25.625], [-2.699, 2.5, 26.554], [1.679, 1.876, 26.465]]}, "structure_relaxed_in_r2scan": {"lattice_angstrom": [[5.035, 5.035, 0.0], [-5.035, 5.035, 0.0], [1.996, -2.8, 40.233]], "species": ["Bi", "Bi", "Rh", "Rh", "Bi", "Bi", "Bi", "Bi", "O", "O", "O", "O", "O", "O", "O", "O", "C", "C", "C", "C", "C", "C", "C", "C", "C", "C", "C", "C", "C", "C", "C", "C", "C", "C", "C", "C", "C", "C", "C", "C", "C", "C", "C", "C", "C", "C", "C", "C", "C", "C", "C", "C", "C", "C", "C", "C", "C", "C", "C", "C", "C", "C", "C", "C", "C", "C", "C", "C", "C", "C", "C", "C", "C", "C", "C", "C", "C", "C", "C", "C", "C", "C", "C", "C", "C", "C", "C", "C", "C", "C", "C", "C", "C", "C", "C", "C", "C", "C", "C", "C", "C", "C", "C", "C", "C", "C", "C", "C", "C", "C", "C", "C", "C", "C", "C", "C", "C", "C", "C", "C", "C", "C", "C", "C", "C", "C", "C", "C", "C", "C", "C", "C", "C", "C", "C", "C", "C", "C", "C", "C", "C", "C", "C", "C", "C", "C", "C", "C", "C", "C", "C", "C", "C", "C", "C", "C", "C", "C", "C", "C", "C", "C", "C", "C", "C", "C", "C", "C", "C", "C", "C", "C", "C", "C", "C", "C", "O", "O", "O", "O", "O", "O", "O", "O", "Bi", "Bi", "Bi", "Bi", "Rh", "Rh", "Rh", "Rh", "Bi", "Bi", "Bi", "Bi", "Bi", "Bi", "Rh", "Rh", "Bi", "Bi", "Bi", "Bi", "Rh", "Rh", "Bi", "Bi", "Bi", "Bi", "Rh", "Rh"], "cartesian_positions_angstrom": [[-2.59, 4.974, -15.336], [-1.032, 1.846, -15.017], [2.26, 5.939, -13.219], [-2.143, 6.547, -13.217], [0.576, 2.18, -11.942], [-2.756, 3.596, -12.076], [-1.489, 9.01, -11.683], [0.015, 5.955, -11.516], [-1.263, 2.525, -9.205], [-1.274, 5.001, -9.205], [3.784, 5.095, -9.213], [-1.262, 7.519, -9.218], [-3.778, 6.291, -8.798], [1.263, 6.296, -8.809], [1.257, 8.805, -8.814], [1.259, 3.786, -8.806], [1.262, 5.04, -7.986], [-3.778, 5.028, -7.99], [1.258, 7.557, -7.985], [1.261, 2.517, -7.992], [-1.262, 2.522, -8.001], [-1.259, 5.04, -7.994], [3.778, 5.002, -7.998], [-1.256, 7.579, -7.997], [0.006, 5.036, -7.132], [0.005, 2.52, -7.137], [0.005, 7.558, -7.128], [-5.032, 5.03, -7.132], [-2.522, 5.04, -7.132], [2.513, 7.555, -7.128], [2.516, 5.026, -7.131], [2.515, 2.522, -7.134], [-2.523, 6.298, -6.231], [-0.0, 3.775, -6.228], [2.519, 6.292, -6.232], [0.001, 1.26, -6.234], [0.006, 8.814, -6.227], [2.513, 3.774, -6.228], [-2.519, 3.779, -6.228], [0.004, 6.294, -6.229], [-1.26, 3.778, -5.342], [3.778, 6.294, -5.345], [3.777, 3.777, -5.345], [-1.261, 6.297, -5.346], [1.259, 3.777, -5.337], [1.259, 8.812, -5.335], [1.261, 6.294, -5.338], [1.257, 1.26, -5.338], [-1.259, 7.554, -4.453], [1.258, 5.035, -4.448], [3.777, 5.036, -4.452], [-1.259, 5.038, -4.453], [-1.259, 2.517, -4.452], [-3.776, 5.036, -4.448], [1.26, 7.553, -4.448], [1.257, 2.518, -4.448], [0.0, 0.0, -3.561], [0.0, 2.518, -3.561], [-2.518, 2.518, -3.561], [-2.518, 5.036, -3.561], [2.518, 2.518, -3.561], [2.518, 5.036, -3.561], [0.0, 5.036, -3.561], [0.0, 7.553, -3.561], [0.0, 1.259, -2.67], [0.0, 3.777, -2.67], [-2.518, 3.777, -2.67], [-2.518, 6.294, -2.67], [2.518, 3.777, -2.67], [2.518, 6.294, -2.67], [0.0, 6.294, -2.67], [0.0, 8.812, -2.67], [-3.777, 3.777, -1.78], [1.259, 1.259, -1.78], [-1.259, 1.259, -1.78], [-1.259, 3.777, -1.78], [-1.259, 6.294, -1.78], [3.777, 3.777, -1.78], [1.259, 3.777, -1.78], [1.259, 6.294, -1.78], [-3.777, 5.036, -0.89], [1.259, 2.518, -0.89], [-1.259, 2.518, -0.89], [-1.259, 5.036, -0.89], [-1.259, 7.553, -0.89], [3.777, 5.036, -0.89], [1.259, 5.036, -0.89], [1.259, 7.553, -0.89], [-2.518, 2.518, 0.0], [-2.518, 5.036, 0.0], [0.0, 0.0, 0.0], [0.0, 2.518, 0.0], [0.0, 5.036, 0.0], [0.0, 7.553, 0.0], [2.518, 2.518, 0.0], [2.518, 5.036, 0.0], [-2.518, 3.777, 0.89], [-2.518, 6.294, 0.89], [0.0, 1.259, 0.89], [0.0, 3.777, 0.89], [0.0, 6.294, 0.89], [0.0, 8.812, 0.89], [2.518, 3.777, 0.89], [2.518, 6.294, 0.89], [-1.259, 1.259, 1.78], [-1.259, 3.777, 1.78], [-3.777, 3.777, 1.78], [1.259, 1.259, 1.78], [1.259, 3.777, 1.78], [1.259, 6.294, 1.78], [-1.259, 6.294, 1.78], [3.777, 3.777, 1.78], [-1.259, 2.518, 2.67], [-1.259, 5.036, 2.67], [-3.777, 5.036, 2.67], [1.259, 2.518, 2.67], [1.259, 5.036, 2.67], [1.259, 7.553, 2.67], [-1.259, 7.553, 2.67], [3.777, 5.036, 2.67], [0.0, 0.0, 3.561], [0.0, 2.518, 3.561], [-2.518, 2.518, 3.561], [-2.518, 5.036, 3.561], [2.518, 2.518, 3.561], [2.518, 5.036, 3.561], [0.0, 5.036, 3.561], [0.0, 7.553, 3.561], [-2.518, 3.777, 4.451], [-0.002, 8.812, 4.452], [2.517, 3.776, 4.451], [2.516, 6.294, 4.451], [-0.002, 6.294, 4.452], [-2.518, 6.294, 4.451], [0.0, 3.776, 4.451], [-0.0, 1.259, 4.451], [-1.26, 8.813, 5.344], [-3.777, 3.777, 5.338], [1.258, 6.294, 5.339], [1.259, 1.259, 5.339], [-1.259, 3.774, 5.342], [-1.26, 6.29, 5.344], [1.259, 3.777, 5.339], [-1.26, 1.26, 5.343], [3.777, 5.037, 6.236], [1.259, 5.035, 6.229], [1.256, 7.553, 6.226], [-3.775, 5.035, 6.228], [1.258, 2.518, 6.228], [-1.259, 7.551, 6.233], [-1.257, 5.031, 6.237], [-1.259, 2.517, 6.236], [2.516, 2.518, 7.119], [2.512, 7.551, 7.117], [0.004, 2.518, 7.121], [-0.0, 7.55, 7.12], [0.003, 5.032, 7.124], [0.004, 0.003, 7.12], [2.516, 5.035, 7.121], [-2.518, 5.034, 7.122], [0.004, 8.812, 8.016], [-2.521, 3.77, 8.019], [2.511, 6.295, 8.022], [0.004, 1.262, 8.024], [0.006, 3.772, 8.026], [-2.524, 6.295, 8.02], [2.513, 3.776, 8.023], [0.003, 6.291, 8.022], [-1.256, 8.812, 8.889], [-1.259, 3.766, 8.891], [3.774, 6.3, 8.89], [-1.262, 6.293, 8.889], [1.258, 8.811, 8.871], [1.257, 6.278, 8.882], [1.258, 1.271, 8.88], [1.26, 3.778, 8.885], [-3.778, 5.039, 9.684], [1.259, 7.548, 9.684], [1.26, 5.028, 9.711], [1.257, 2.521, 9.708], [-1.262, 3.805, 10.102], [-1.247, 8.802, 10.096], [3.769, 6.272, 10.1], [-1.268, 6.294, 10.094], [-3.65, 3.948, 12.572], [-0.532, 2.443, 12.728], [-0.916, 6.226, 13.166], [2.746, 4.509, 12.995], [2.052, 6.817, 14.26], [-3.644, 6.165, 14.283], [0.523, 4.202, 14.517], [-5.23, 3.452, 14.713], [-0.85, 0.819, 15.752], [-2.269, 4.161, 15.589], [-2.659, 7.927, 16.053], [0.459, 6.324, 16.375], [3.4, 5.439, 18.834], [1.887, 9.027, 18.679], [0.835, 1.348, 19.431], [0.939, 6.526, 19.24], [-1.65, 7.398, 19.501], [-0.116, 3.9, 19.519], [5.608, 5.193, 21.796], [2.09, 6.72, 21.768], [-0.454, 7.679, 21.866], [-0.321, 2.741, 22.052], [-1.39, 5.208, 22.483], [2.178, 3.687, 22.611], [-1.127, 5.901, 25.58], [2.245, 4.503, 25.701], [-2.755, 2.212, 26.74], [1.506, 1.483, 26.655]]}}, {"contact_face": "(001)", "contact_strains_percent": [3.9, 2.4], "area_angstrom2": 50.7, "formula": "C160Bi24O16Rh12", "electron_barrier_eV": 3.02, "hole_barrier_eV": 2.28, "interface_energy_J_per_m2": -0.94, "k_mesh": [4, 4, 1], "largest_force_eV_per_angstrom": 0.241, "relaxation_settled": false, "thickest_mixed_layer_angstrom": 0.0, "contact_atoms": 36, "contact_atoms_over_3.6_angstrom_from_the_semiconductors": 36, "structure_from_the_learned_potential": {"lattice_angstrom": [[5.035, 5.035, 0.0], [-5.035, 5.035, 0.0], [-3.762, -2.833, 40.006]], "species": ["Bi", "Bi", "Rh", "Rh", "Bi", "Bi", "Bi", "Bi", "O", "O", "O", "O", "O", "O", "O", "O", "C", "C", "C", "C", "C", "C", "C", "C", "C", "C", "C", "C", "C", "C", "C", "C", "C", "C", "C", "C", "C", "C", "C", "C", "C", "C", "C", "C", "C", "C", "C", "C", "C", "C", "C", "C", "C", "C", "C", "C", "C", "C", "C", "C", "C", "C", "C", "C", "C", "C", "C", "C", "C", "C", "C", "C", "C", "C", "C", "C", "C", "C", "C", "C", "C", "C", "C", "C", "C", "C", "C", "C", "C", "C", "C", "C", "C", "C", "C", "C", "C", "C", "C", "C", "C", "C", "C", "C", "C", "C", "C", "C", "C", "C", "C", "C", "C", "C", "C", "C", "C", "C", "C", "C", "C", "C", "C", "C", "C", "C", "C", "C", "C", "C", "C", "C", "C", "C", "C", "C", "C", "C", "C", "C", "C", "C", "C", "C", "C", "C", "C", "C", "C", "C", "C", "C", "C", "C", "C", "C", "C", "C", "C", "C", "C", "C", "C", "C", "C", "C", "C", "C", "C", "C", "C", "C", "C", "C", "C", "C", "O", "O", "O", "O", "O", "O", "O", "O", "Bi", "Bi", "Bi", "Bi", "Rh", "Rh", "Rh", "Rh", "Bi", "Bi", "Bi", "Bi", "Bi", "Bi", "Rh", "Rh", "Bi", "Bi", "Bi", "Bi", "Rh", "Rh", "Bi", "Bi", "Bi", "Bi", "Rh", "Rh"], "cartesian_positions_angstrom": [[-1.062, 2.026, -16.592], [2.383, 0.506, -16.564], [-0.812, 7.016, -15.053], [4.242, 7.012, -14.025], [1.847, 1.262, -13.551], [0.124, 4.61, -13.876], [1.644, 8.02, -14.085], [3.272, 4.413, -13.74], [0.009, 1.228, -10.962], [-0.018, 8.782, -10.951], [0.004, 3.774, -10.961], [-0.002, 6.274, -10.987], [2.532, 2.518, -10.585], [-2.518, 2.515, -10.59], [2.501, 5.032, -10.598], [-2.502, 5.036, -10.599], [2.512, 3.779, -9.762], [-2.504, 6.289, -9.763], [2.522, 6.295, -9.773], [-0.003, 8.789, -9.754], [-2.511, 3.77, -9.777], [0.01, 6.292, -9.788], [0.01, 1.259, -9.758], [-0.002, 3.791, -9.762], [1.269, 6.288, -8.911], [1.256, 3.781, -8.902], [-1.246, 6.3, -8.91], [3.765, 3.765, -8.899], [-3.759, 6.296, -8.898], [-1.258, 1.257, -8.903], [-3.762, 3.773, -8.908], [-1.265, 3.785, -8.903], [3.784, 5.028, -8.006], [1.257, 5.034, -7.998], [-3.773, 5.031, -8.004], [1.257, 7.544, -8.007], [-1.249, 7.544, -7.999], [1.265, 2.524, -8.004], [-1.25, 5.045, -8.004], [-1.258, 2.521, -8.005], [2.523, 5.032, -7.118], [0.005, -0.006, -7.118], [0.005, 7.548, -7.114], [-2.518, 2.514, -7.113], [0.007, 2.523, -7.124], [0.0, 5.031, -7.115], [-2.513, 5.032, -7.113], [2.523, 2.52, -7.114], [0.006, 1.257, -6.238], [0.005, 8.81, -6.228], [0.001, 6.29, -6.226], [2.516, 6.286, -6.222], [0.01, 3.776, -6.228], [-2.507, 3.774, -6.224], [2.52, 3.78, -6.223], [-2.517, 6.293, -6.228], [-1.26, 6.297, -5.338], [-1.253, 1.261, -5.346], [3.78, 3.778, -5.335], [1.262, 3.773, -5.33], [1.261, 1.254, -5.336], [-1.246, 3.774, -5.341], [1.257, 6.302, -5.339], [-3.768, 3.773, -5.34], [3.778, 5.041, -4.449], [-1.26, 7.554, -4.445], [1.259, 2.511, -4.446], [1.262, 7.553, -4.447], [-1.257, 2.516, -4.453], [-3.776, 5.028, -4.448], [1.259, 5.045, -4.453], [-1.263, 5.034, -4.453], [0.0, 0.0, -3.561], [0.0, 2.518, -3.561], [-2.518, 2.518, -3.561], [-2.518, 5.036, -3.561], [2.518, 2.518, -3.561], [2.518, 5.036, -3.561], [0.0, 5.036, -3.561], [0.0, 7.553, -3.561], [0.0, 1.259, -2.67], [0.0, 3.777, -2.67], [-2.518, 3.777, -2.67], [-2.518, 6.294, -2.67], [2.518, 3.777, -2.67], [2.518, 6.294, -2.67], [0.0, 6.294, -2.67], [0.0, 8.812, -2.67], [-3.777, 3.777, -1.78], [1.259, 1.259, -1.78], [-1.259, 1.259, -1.78], [-1.259, 3.777, -1.78], [-1.259, 6.294, -1.78], [3.777, 3.777, -1.78], [1.259, 3.777, -1.78], [1.259, 6.294, -1.78], [-3.777, 5.036, -0.89], [1.259, 2.518, -0.89], [-1.259, 2.518, -0.89], [-1.259, 5.036, -0.89], [-1.259, 7.553, -0.89], [3.777, 5.036, -0.89], [1.259, 5.036, -0.89], [1.259, 7.553, -0.89], [-2.518, 2.518, 0.0], [-2.518, 5.036, 0.0], [0.0, 0.0, 0.0], [0.0, 2.518, 0.0], [0.0, 5.036, 0.0], [0.0, 7.553, 0.0], [2.518, 2.518, 0.0], [2.518, 5.036, 0.0], [-2.518, 3.777, 0.89], [-2.518, 6.294, 0.89], [0.0, 1.259, 0.89], [0.0, 3.777, 0.89], [0.0, 6.294, 0.89], [0.0, 8.812, 0.89], [2.518, 3.777, 0.89], [2.518, 6.294, 0.89], [-1.259, 1.259, 1.78], [-1.259, 3.777, 1.78], [-3.777, 3.777, 1.78], [1.259, 1.259, 1.78], [1.259, 3.777, 1.78], [1.259, 6.294, 1.78], [-1.259, 6.294, 1.78], [3.777, 3.777, 1.78], [-1.259, 2.518, 2.67], [-1.259, 5.036, 2.67], [-3.777, 5.036, 2.67], [1.259, 2.518, 2.67], [1.259, 5.036, 2.67], [1.259, 7.553, 2.67], [-1.259, 7.553, 2.67], [3.777, 5.036, 2.67], [0.0, 0.0, 3.561], [0.0, 2.518, 3.561], [-2.518, 2.518, 3.561], [-2.518, 5.036, 3.561], [2.518, 2.518, 3.561], [2.518, 5.036, 3.561], [0.0, 5.036, 3.561], [0.0, 7.553, 3.561], [-2.51, 3.773, 4.455], [-0.001, 3.782, 4.453], [0.002, 8.808, 4.446], [2.512, 6.29, 4.455], [-0.001, 1.258, 4.454], [0.001, 6.297, 4.452], [-2.522, 6.296, 4.457], [2.51, 3.782, 4.447], [-1.252, 3.774, 5.341], [1.256, 3.779, 5.335], [-3.778, 3.779, 5.334], [-1.257, 6.301, 5.333], [1.254, 1.261, 5.334], [-1.26, 1.258, 5.326], [-1.256, 8.817, 5.326], [1.25, 6.296, 5.342], [3.768, 5.038, 6.228], [-1.267, 2.516, 6.232], [1.26, 2.524, 6.231], [1.266, 5.032, 6.227], [-3.769, 5.038, 6.233], [-1.267, 5.039, 6.234], [-1.27, 7.562, 6.229], [1.265, 7.56, 6.234], [2.515, 5.044, 7.088], [-2.52, 7.551, 7.088], [-0.003, 0.006, 7.094], [-0.003, 7.55, 7.077], [-0.004, 2.518, 7.096], [0.004, 5.04, 7.084], [-2.519, 5.038, 7.098], [-2.516, 2.532, 7.097], [2.516, 3.778, 7.902], [2.515, 6.305, 7.903], [-2.522, 6.3, 7.91], [-2.51, 3.788, 7.914], [-0.019, 10.094, 8.298], [0.005, 2.535, 8.289], [0.003, 7.56, 8.278], [0.017, 5.019, 8.288], [2.377, 4.681, 10.93], [-1.203, 6.615, 10.776], [-4.462, 4.566, 11.431], [-1.151, 3.03, 11.296], [1.386, 2.224, 12.024], [1.196, 6.893, 12.29], [3.819, 5.524, 13.393], [-1.392, 5.392, 13.119], [1.134, 4.479, 13.819], [-0.58, 7.896, 14.263], [-2.248, 2.988, 14.221], [-3.737, 6.198, 14.448], [-1.304, 0.506, 16.546], [-2.807, 4.186, 17.104], [-0.341, 3.05, 17.152], [-0.232, 8.151, 17.365], [0.756, 5.594, 17.522], [2.181, 2.212, 17.844], [-1.245, 2.593, 19.659], [-4.907, 4.161, 19.841], [1.145, 6.679, 20.052], [1.243, 1.605, 20.404], [-1.305, 5.576, 20.581], [2.173, 4.223, 20.75], [-3.228, 2.606, 22.817], [0.104, 1.173, 22.975], [-2.379, 5.214, 23.161], [2.777, 5.327, 24.155]]}, "structure_relaxed_in_r2scan": {"lattice_angstrom": [[5.035, 5.035, 0.0], [-5.035, 5.035, 0.0], [-4.72, -2.88, 39.978]], "species": ["Bi", "Bi", "Rh", "Rh", "Bi", "Bi", "Bi", "Bi", "O", "O", "O", "O", "O", "O", "O", "O", "C", "C", "C", "C", "C", "C", "C", "C", "C", "C", "C", "C", "C", "C", "C", "C", "C", "C", "C", "C", "C", "C", "C", "C", "C", "C", "C", "C", "C", "C", "C", "C", "C", "C", "C", "C", "C", "C", "C", "C", "C", "C", "C", "C", "C", "C", "C", "C", "C", "C", "C", "C", "C", "C", "C", "C", "C", "C", "C", "C", "C", "C", "C", "C", "C", "C", "C", "C", "C", "C", "C", "C", "C", "C", "C", "C", "C", "C", "C", "C", "C", "C", "C", "C", "C", "C", "C", "C", "C", "C", "C", "C", "C", "C", "C", "C", "C", "C", "C", "C", "C", "C", "C", "C", "C", "C", "C", "C", "C", "C", "C", "C", "C", "C", "C", "C", "C", "C", "C", "C", "C", "C", "C", "C", "C", "C", "C", "C", "C", "C", "C", "C", "C", "C", "C", "C", "C", "C", "C", "C", "C", "C", "C", "C", "C", "C", "C", "C", "C", "C", "C", "C", "C", "C", "C", "C", "C", "C", "C", "C", "O", "O", "O", "O", "O", "O", "O", "O", "Bi", "Bi", "Bi", "Bi", "Rh", "Rh", "Rh", "Rh", "Bi", "Bi", "Bi", "Bi", "Bi", "Bi", "Rh", "Rh", "Bi", "Bi", "Bi", "Bi", "Rh", "Rh", "Bi", "Bi", "Bi", "Bi", "Rh", "Rh"], "cartesian_positions_angstrom": [[-0.809, 1.987, -16.166], [2.648, 0.504, -16.464], [-0.596, 6.952, -14.864], [4.319, 6.958, -13.582], [2.024, 1.264, -13.49], [0.295, 4.536, -13.659], [1.806, 7.961, -13.898], [3.391, 4.333, -13.574], [-0.001, 1.262, -11.0], [0.007, 8.824, -10.992], [-0.003, 3.747, -10.979], [-0.005, 6.31, -10.99], [2.518, 2.517, -10.575], [-2.521, 2.522, -10.587], [2.515, 5.035, -10.576], [-2.518, 5.031, -10.587], [2.514, 3.775, -9.761], [-2.519, 6.286, -9.765], [2.512, 6.303, -9.767], [-0.0, 8.819, -9.784], [-2.518, 3.772, -9.765], [-0.005, 6.291, -9.782], [-0.007, 1.266, -9.784], [-0.002, 3.766, -9.767], [1.259, 6.293, -8.91], [1.261, 3.774, -8.905], [-1.267, 6.29, -8.907], [3.772, 3.779, -8.912], [-3.777, 6.295, -8.915], [-1.267, 1.262, -8.913], [-3.775, 3.777, -8.912], [-1.265, 3.774, -8.907], [3.77, 5.038, -8.011], [1.26, 5.035, -8.009], [-3.775, 5.037, -8.011], [1.261, 7.554, -8.012], [-1.262, 7.554, -8.011], [1.26, 2.516, -8.006], [-1.266, 5.032, -8.008], [-1.267, 2.516, -8.007], [2.515, 5.033, -7.114], [-0.002, 0.002, -7.128], [-0.0, 7.554, -7.128], [-2.52, 2.516, -7.114], [-0.004, 2.515, -7.122], [-0.002, 5.036, -7.125], [-2.52, 5.035, -7.113], [2.517, 2.515, -7.114], [-0.003, 1.258, -6.23], [-0.001, 8.813, -6.235], [-0.001, 6.295, -6.233], [2.518, 6.293, -6.228], [-0.003, 3.777, -6.233], [-2.52, 3.775, -6.227], [2.515, 3.774, -6.226], [-2.519, 6.294, -6.225], [-1.259, 6.294, -5.339], [-1.261, 1.258, -5.338], [3.777, 3.776, -5.34], [1.254, 3.776, -5.338], [1.257, 1.259, -5.34], [-1.26, 3.775, -5.338], [1.259, 6.292, -5.34], [-3.779, 3.776, -5.34], [3.778, 5.035, -4.449], [-1.258, 7.552, -4.45], [1.258, 2.516, -4.449], [1.258, 7.552, -4.45], [-1.259, 2.516, -4.449], [-3.779, 5.035, -4.451], [1.259, 5.035, -4.448], [-1.258, 5.035, -4.449], [0.0, 0.0, -3.561], [0.0, 2.518, -3.561], [-2.518, 2.518, -3.561], [-2.518, 5.036, -3.561], [2.518, 2.518, -3.561], [2.518, 5.036, -3.561], [0.0, 5.036, -3.561], [0.0, 7.553, -3.561], [0.0, 1.259, -2.67], [0.0, 3.777, -2.67], [-2.518, 3.777, -2.67], [-2.518, 6.294, -2.67], [2.518, 3.777, -2.67], [2.518, 6.294, -2.67], [0.0, 6.294, -2.67], [0.0, 8.812, -2.67], [-3.777, 3.777, -1.78], [1.259, 1.259, -1.78], [-1.259, 1.259, -1.78], [-1.259, 3.777, -1.78], [-1.259, 6.294, -1.78], [3.777, 3.777, -1.78], [1.259, 3.777, -1.78], [1.259, 6.294, -1.78], [-3.777, 5.036, -0.89], [1.259, 2.518, -0.89], [-1.259, 2.518, -0.89], [-1.259, 5.036, -0.89], [-1.259, 7.553, -0.89], [3.777, 5.036, -0.89], [1.259, 5.036, -0.89], [1.259, 7.553, -0.89], [-2.518, 2.518, 0.0], [-2.518, 5.036, 0.0], [0.0, 0.0, 0.0], [0.0, 2.518, 0.0], [0.0, 5.036, 0.0], [0.0, 7.553, 0.0], [2.518, 2.518, 0.0], [2.518, 5.036, 0.0], [-2.518, 3.777, 0.89], [-2.518, 6.294, 0.89], [0.0, 1.259, 0.89], [0.0, 3.777, 0.89], [0.0, 6.294, 0.89], [0.0, 8.812, 0.89], [2.518, 3.777, 0.89], [2.518, 6.294, 0.89], [-1.259, 1.259, 1.78], [-1.259, 3.777, 1.78], [-3.777, 3.777, 1.78], [1.259, 1.259, 1.78], [1.259, 3.777, 1.78], [1.259, 6.294, 1.78], [-1.259, 6.294, 1.78], [3.777, 3.777, 1.78], [-1.259, 2.518, 2.67], [-1.259, 5.036, 2.67], [-3.777, 5.036, 2.67], [1.259, 2.518, 2.67], [1.259, 5.036, 2.67], [1.259, 7.553, 2.67], [-1.259, 7.553, 2.67], [3.777, 5.036, 2.67], [0.0, 0.0, 3.561], [0.0, 2.518, 3.561], [-2.518, 2.518, 3.561], [-2.518, 5.036, 3.561], [2.518, 2.518, 3.561], [2.518, 5.036, 3.561], [0.0, 5.036, 3.561], [0.0, 7.553, 3.561], [-2.52, 3.778, 4.45], [0.001, 3.777, 4.456], [0.002, 8.811, 4.454], [2.522, 6.294, 4.445], [0.003, 1.26, 4.453], [0.004, 6.293, 4.453], [-2.516, 6.293, 4.447], [2.519, 3.775, 4.449], [-1.26, 3.782, 5.342], [1.261, 3.784, 5.344], [-3.776, 3.778, 5.345], [-1.26, 6.294, 5.338], [1.263, 1.261, 5.341], [-1.258, 1.264, 5.34], [-1.259, 8.812, 5.343], [1.27, 6.295, 5.338], [3.776, 5.038, 6.239], [-1.263, 2.522, 6.241], [1.265, 2.519, 6.239], [1.262, 5.045, 6.245], [-3.772, 5.038, 6.246], [-1.26, 5.043, 6.244], [-1.26, 7.546, 6.24], [1.27, 7.547, 6.239], [2.52, 5.042, 7.091], [-2.514, 7.55, 7.094], [-0.002, 0.011, 7.118], [0.007, 7.55, 7.098], [0.002, 2.536, 7.108], [0.0, 5.068, 7.116], [-2.514, 5.032, 7.104], [-2.514, 2.523, 7.105], [2.522, 3.781, 7.902], [2.519, 6.296, 7.914], [-2.503, 6.302, 7.914], [-2.51, 3.779, 7.92], [-0.007, 10.118, 8.322], [0.003, 2.556, 8.313], [0.006, 7.661, 8.307], [0.005, 5.042, 8.334], [2.626, 4.831, 10.751], [-0.466, 6.564, 10.766], [-3.56, 4.371, 11.426], [-0.134, 2.717, 11.42], [2.553, 2.569, 12.348], [1.717, 6.745, 12.517], [4.22, 5.259, 12.861], [-1.104, 5.031, 12.868], [1.464, 4.48, 13.977], [-0.326, 7.781, 14.095], [-1.509, 2.61, 14.344], [-3.409, 5.811, 14.238], [-2.042, 0.078, 16.85], [-3.597, 3.821, 16.949], [-1.156, 2.648, 17.203], [-0.979, 7.79, 17.553], [-0.042, 5.196, 17.579], [1.384, 1.778, 17.914], [-1.988, 2.257, 19.743], [-5.664, 3.858, 19.968], [0.357, 6.328, 20.018], [0.505, 1.313, 20.564], [-2.054, 5.255, 20.705], [1.417, 3.957, 20.881], [-3.933, 2.538, 22.984], [-0.544, 1.067, 23.132], [-3.02, 5.127, 23.278], [2.088, 5.267, 24.178]]}}], "notes_on_the_results": {"notes": ["the relaxation of cell 3 stopped before it had settled, so those values aren't a fully relaxed interface's", "the search could add or remove atoms at the chemical potentials given, as if from a reservoir, and the interface energy includes what that gained; had the two crystals been their only source, with pure elements left over, the same cells would give −1.05 J/m², or less if those elements reacted in turn"]}, "run_times": ["structure search with the learned potential PET-MAD, 3 runs (188 to 212 atoms): 1,235 to 1,718 s each on 16 vCPUs (AMD EPYC, Intel Xeon).", "r²SCAN relaxation in our DFT code, 3 runs (188 to 212 atoms): 387 to 894 s each on 16 vCPUs (Intel Xeon).", "r²SCAN single point in our DFT code, 3 runs (188 to 212 atoms): 589 to 1,407 s each on 16 vCPUs (AMD EPYC, Intel Xeon)."]}